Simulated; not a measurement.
{"formula": "Y3Pd2", "space_group": "R-3", "property": "orbital make-up of the electronic states", "method": {"name": "r²SCAN, with Löwdin's projections of the states", "program": "our DFT code", "known_error": "In our tests on 61 crystals, our DFT code and VASP agreed within 0.05 eV on a centre and 1 point on a share nine times in ten, but another choice of orbitals often changes a share by 10 to 60% of itself, and typically moves a centre by 0.1 eV, or by 0.3 for an early metal's d and 0.7 for a metal's p."}, "notes": ["Our DFT code projects the states on free atoms' orbitals, made orthogonal by Löwdin's method, and our own script averages over energy, so counts and shares are approximate.", "A shell's centre is the mean energy of the middle 80% of its filled states, over all its element's atoms, and its marks are the means around their 10% and 90% points. Its count includes its share of the bonds, so a formally empty shell has one too.", "Energies are from the Fermi level, and states are counted down to −12 eV, or −17 for Y 4d. A shell may have gaps between its marks, so its centre is a mean and needn't be a level. Weight in a distant band can pull a mark far out, and the centre too.", "Densities of states are of both spins, and are converged to about 5%, except beside narrow peaks and in dips. Those at the Fermi level are averaged over about 0.1 eV, so beside a steep edge they take in its tail.", "The rest of the states lies in shells that aren't named, such as most elements' outer s, or in no orbital, as between the atoms. Most metals' empty p shells aren't projected on, so their neighbours' counts and shares take in part of that weight.", "The d shell of Y is wide enough to take in part of the neighbours' states, so its weight in the filled states and at the Fermi level can be too high."], "caution": "The crystal's structure or ground state is in some doubt; see the notes after the results.", "structure": {"cell": {"a": 8.775, "c": 16.549}, "sites": [["Y", "3a", 0, 0, 0], ["Y", "6c", 0, 0, 0.205], ["Y", "18f", 0.0146, 0.2512, 0.5925], ["Pd", "18f", 0.0211, 0.6104, 0.5684]], "relaxed_in": "r²SCAN", "starting_structure": "a calculated one from the Materials Project"}, "values": {"filled_shells": {"Y 4d": {"electrons_per_atom": 1.9, "centre_eV": -1.92, "lower_mark_eV": -4.1, "upper_mark_eV": -0.2}, "Pd 4d": {"electrons_per_atom": 9.3, "centre_eV": -3.62, "lower_mark_eV": -4.3, "upper_mark_eV": -2.9}}, "states_at_the_fermi_level_per_eV_per_atom": 1.03, "mean_states_per_eV_per_atom_in_ranges_from_the_fermi_level": {"−1.5 to 0 eV": 0.56, "−0.3 to 0 eV": 0.93, "0 to 0.3 eV": 1.1, "0 to 1.5 eV": 1.18}, "shares_at_the_fermi_level_percent": {"Y 4d": 74, "Pd 4d": 5, "the rest": 21}, "states_at_the_fermi_level_per_eV_per_atom_of_its_element": {"Y 4d": 1.27, "Pd 4d": 0.13}}, "ground_state": {"method": "r²SCAN", "program": "our DFT code", "energy_above_hull_meV_per_atom": 13, "magnetic_order": "none"}, "notes_on_the_results": {"notes": ["Within 1.5 eV of the Fermi level the density of states, per eV and atom and averaged over about 0.1 eV, is highest (1.73) at +0.95 eV. It stays above half of that from +0.58 to +1.48 eV. Within 1.5 eV of the Fermi level it is lowest (0.35) at −0.80 eV.", "The remaining notes are on the crystal's structure and ground state.", "Learned potentials relaxed some other structures of this formula and put them higher, and DFT didn't calculate them, so one may still be lower."]}, "run_times": {"this_property": ["Our DFT code, r²SCAN single point with density of states (15 atoms, 5×5×5 k-mesh, 10×10×10 k-mesh for the density of states): 42 s on 16 vCPUs (AMD EPYC)."]}}